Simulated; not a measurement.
{"formula": "Ra2YPuO6", "space_group": "Fm-3m", "property": "effective masses", "method": {"name": "r²SCAN without spin–orbit coupling or phonons, as the bare bands' conductivity masses, averaged over each edge's carriers at 300 K", "program": "The DFT code and BoltzTraP2 26.3.1"}, "notes": ["The distance to the next band is the least at one k-point, among the states within 0.1 eV of the edge.", "The masses are averaged over magnetic domains.", "The moments are held in their order, which a real crystal may have lost at 300 K. Another order, even of nearly the same energy, can halve or double a heavy mass.", "Values are capped at 50 mₑ. A heavier mass is only rough, and the interpolation's noise can make it far too light.", "In reality an actinide's 5f bands are much changed by spin–orbit coupling and by correlation, which are left out, so the figures for any edge that is made of them are only a rough guide.", "The remaining notes are on the crystal's structure and ground state.", "Nearly all the compounds of Ra from which the hull is built are copies of like elements' compounds, so a missing competing phase is likelier than usual.", "A partly filled 5f shell has several states in r²SCAN, and a calculation can end in one that is up to 0.1 eV per atom above the lowest, with another gap and another ranking of the magnetic orders.", "r²SCAN puts the filled 5f levels of plutonium too high and the empty ones too low, so the real gap may be much wider than r²SCAN's, as it was by 1.5 to 2 eV in our tests of three dioxides.", "r²SCAN can choose the wrong magnetic order, or give one to a crystal that really has none."], "caution": "Some of these results are doubtful; see the notes after them.", "values": {"electron_mass_mₑ": "over 50", "electron_density_of_states_mass_mₑ": 21, "effective_density_of_conduction_states_at_300_K_per_cm3": 2.4e+21, "distance_to_the_next_conduction_band_of_its_spin_eV": 0.24, "hole_mass_mₑ": 9.3, "hole_density_of_states_mass_mₑ": 6.1, "effective_density_of_valence_states_at_300_K_per_cm3": 3.8e+20, "distance_to_the_next_valence_band_of_its_spin_eV": 0.01}, "structure": {"cell": {"a": 8.772}, "sites": [["Ra", "8c", 0.25, 0.25, 0.25], ["Y", "4a", 0, 0, 0], ["Pu", "4b", 0.5, 0.5, 0.5], ["O", "24e", 0.2563, 0, 0]], "relaxed_in": "r²SCAN", "starting_structure": "a guess, made by putting other elements into another crystal's structure, with its cell estimated from like compounds, by learned potentials and a fit to DFT's volumes"}, "ground_state": {"method": "r²SCAN", "program": "dft", "energy_above_hull_meV_per_atom": 0, "magnetic_order": "antiferromagnetic"}, "notes_on_the_results": {"notes": ["Electrons: 130 mₑ in all directions. Their density-of-states mass, with all bands and valleys, is 20.7 mₑ. At the edge's own wavevector, the next band of its spin lies 0.87 eV higher. Among the states within 0.1 eV of the edge, that vertical distance falls to about 0.24 eV.", "HSE06 puts a band edge in another valley, so the masses may differ from these.", "The gap of these bands, 1.03 eV, is well under HSE06's, 3.09, so their edges may be other states than the real ones, or have other shapes.", "The magnetic cell is twice as large as the crystal's primitive cell. That folds the bands, so the next band can be the same one, brought from another wavevector.", "The remaining notes are on the crystal's structure and ground state.", "The ground state's moments on plutonium are the spins alone, without the orbital moments that spin–orbit coupling brings. The real moments on plutonium, and their order, may be quite different, or they may vanish."], "on_the_method": {"known_error": "We have no test on magnets or on bands as narrow as its electrons' and holes', whose masses depend strongly on the functional, and whose real carriers often hop as small polarons."}}, "run_times": {"this_property": ["r²SCAN single point with band energies, 4 runs (20 atoms, 108 k-points, spin-polarised): from 5.7 min (bands at 48 k-points) to 9.9 min (bands at 320 k-points) on 16 vCPUs (Intel Xeon), summing to 29 min.", "BoltzTraP2, band interpolation and Boltzmann transport (20 atoms, 8 bands, 215 irreducible k-points): 4 s on 4 vCPUs (AMD EPYC).", "Together these used 7.8 vCPU-hours."]}}